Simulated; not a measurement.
{"what": "Decomposition of SiH3OC(CF3)(CHC(CF3)(O)) in the gas", "formula": "SiC5H4O2F6", "abbreviations": {"Hhfac": "hexafluoroacetylacetone (enol), C5H2O2F6"}, "about": "The first step by which one uncharged molecule falls into two, in the gas, which competes with atomic layer deposition. Routes of several steps, chains of radicals, reactions between molecules and those on surfaces weren't searched, and any of them can be far faster. The molecule is a precursor, a co-reactant or a possible by-product of a cycle that deposits a conductor, and may never have been made. Formulas show which atoms are joined, and no multiple bonds.", "method": {"program": "The DFT code, in Gaussian basis sets, with all electrons and scalar relativity (X2C), but for the values that are marked as in plane waves.", "search": "The learned potential OrbMol-v2 searched each species' shapes, conformers and spins. It also ranked the breaking of every bond outside a ring, and the usual eliminations, in which an atom or group moves through a ring of up to six to another that then leaves. It sought the saddles of up to six with low products. DFT followed the loss of each ligand from a metal, and what the potential found likeliest of the rest. Retro-ene steps, those that break two bonds of a ring, and most within one alkyl group weren't searched.", "structures": "The lowest few forms of each low spin, and the saddles, were relaxed in PBE0-D3(BJ), which also gave the harmonic vibrations. That used x2c-TZVPPall on C and H, and the energies' basis on other atoms.", "energies": "Single points on those structures, each with a search for lower electronic states, in x2c-TZVPPall (quadruple zeta from K on) with added diffuse functions, and with no counterpoise correction. Open shells are unrestricted, and so is a singlet where that lowers it. Each species has the spin that is lowest in ωB97M-V, which is the main method, and a saddle has the molecule's. ωB97M(2) is a double hybrid, which can fail badly for a partly filled d shell.", "CCSD(T)": "On restricted Hartree–Fock orbitals, in x2c-TZVPPall, plus MP2's change on going to x2c-QZVPPall with added diffuse functions. Hf to Hg instead have cc-pwCVTZ-PP and cc-pwCVQZ-PP, with core potentials. The valence is correlated, with any shells just under it. It isn't extrapolated to a complete basis.", "plane_waves": "Four functionals that are used on metals' surfaces are shown for comparison, and enter no rate. They are PAW single points on the same structures and spins, with 10 Å or more between periodic images, and cutoffs centred on 510 or 570 eV. RPBE has no dispersion, and optB88-vdW is close kin to rev-vdW-DF2, so their agreement shows little.", "thermal_terms": "An ideal gas of rigid rotors with unscaled harmonic vibrations, in one conformer. The entropy of modes under about 100 cm⁻¹ is damped by Grimme's formula. All the methods share these terms, and the spin–orbit shift.", "charges_and_bond_orders": "Intrinsic charges come from the DFT code's own form of intrinsic atomic orbitals, and bond orders are Wiberg–Mayer indices in similar orbitals.", "rates": "A channel with a saddle has transition-state theory's rate, with no tunnelling. One without is a rough ceiling, as no path was calculated: the equilibrium constant, times the rate at which its products would rejoin at every collision of hard spheres 5 Å across. That ceiling and kT/h cap every channel. A barrier to rejoining, a change of spin or the need to line up can make the real rate lower by powers of ten. Each is then slowed to 100 Pa of N2 by Lindemann and Hinshelwood's formula, with strong collisions and harmonic states. They're forward rates alone, and an error of 10 kJ/mol changes one 8-fold at 300 °C. The shared entropies' error can be tenfold too, and isn't in the spread."}, "check_against_measurements": "On 36 measured main-group bond enthalpies (nearly all to H, halogens or alkyls, and none of them to Ga or In), ωB97M-V is off by a mean of 10 kJ/mol (3.1%), and passes the marks that were set beforehand. A check on 9 measured activation energies (of β-hydride elimination from alkyls of B, Al and Ga, and of the decay of SiH4, Si2H6 and GeH4) missed its marks, as only 5 gave a saddle in PBE0. With ωB97M-V added for such saddles, 9 of the same cases give one, and ωB97M-V is off by a mean of 10 kJ/mol (6.3%), and most on Si2H6, whose saddle lies under its products. Its changes between like molecules are 83% off, and too few are clear for a verdict. Against 5 measured rates of silanes' and aluminium alkyls' eliminations at high pressure, the rates were off by a mean factor of 18.1 in ωB97M-V, 19.8 in PBE0-D3(BJ) and 86.0 in r²SCAN-D4. As free-energy barriers, in ωB97M-V, 8 differences between them of over 0.2 eV (0.68 on average) were 29% off, and 100% had the right sign. So ωB97M-V missed our pass mark (tenfold, with differences under 50% off and 85% right in sign). No transition metal's rate was checked, nor the slowing at low pressure.", "searched": {"starts_of_the_molecule": 44, "channels_ranked_by_the_learned_potential": 15, "saddles_sought": 3, "saddles_that_it_found": 3}, "doubts": ["A molecule with a ring or a multiple bond often falls apart fastest by a shift of hydrogen, a retro-ene step or its ring's opening, which the total lacks.", "Some of these results are doubtful; see the notes after them."], "channels": [{"reaction": "SiH3OC(CF3)(CHC(CF3)(O)) → SiH2OC(CF3)(CHC(CF3)(O)) + H", "how": "a covalent bond breaks", "products_less_the_molecule": {"enthalpy_at_298_K_kJ_per_mol": {"ωB97M-V": 168.0, "PBE0-D3(BJ)": 150.9, "r²SCAN-D4": 152.0, "ωB97M(2)": 173.7, "CCSD(T)": 168.7}, "agreement": "They agree on its sign, and span 23 kJ/mol, or 14% of ωB97M-V's.", "the_same_in_plane_waves": {"rev-vdW-DF2": 173.1, "r²SCAN+rVV10": 148.5, "optB88-vdW": 173.2, "RPBE": 167.1}, "PBE0-D3(BJ)_entropy_at_298_K_and_1_bar_J_per_mol_K": 93}, "ceiling_on_the_forward_rate_at_300_°C": {"log10_per_s_in_100_Pa_of_N2": {"ωB97M-V": 0.3, "PBE0-D3(BJ)": 1.8, "r²SCAN-D4": 1.7, "ωB97M(2)": -0.2, "CCSD(T)": 0.2}, "in_ωB97M-V": {"at_high_pressure": {"log10_per_s": 0.3, "Arrhenius_energy_kJ_per_mol": 170, "log10_of_the_prefactor_per_s": 15.8}, "log10_of_the_share_of_10_Pa_of_this_reactant_that_this_step_alone_would_split_at_equilibrium": -3.1}}}, {"reaction": "SiH3OC(CF3)(CHC(CF3)(O)) → SiH3OC(CF3)(CHCO) + CF3", "how": "a covalent bond breaks", "products_less_the_molecule": {"enthalpy_at_298_K_kJ_per_mol": {"ωB97M-V": 346.1, "PBE0-D3(BJ)": 323.2, "r²SCAN-D4": 310.3, "ωB97M(2)": 349.4, "CCSD(T)": 352.1}, "agreement": "They agree on its sign, and span 42 kJ/mol, or 12% of ωB97M-V's.", "the_same_in_plane_waves": {"rev-vdW-DF2": 318.5, "r²SCAN+rVV10": 313.2, "optB88-vdW": 316.0, "RPBE": 272.1}, "PBE0-D3(BJ)_entropy_at_298_K_and_1_bar_J_per_mol_K": 210}, "ceiling_on_the_forward_rate_at_300_°C": {"log10_per_s_in_100_Pa_of_N2": {"ωB97M-V": -10.7, "PBE0-D3(BJ)": -8.6, "r²SCAN-D4": -7.4, "ωB97M(2)": -11.0, "CCSD(T)": -11.2}, "in_ωB97M-V": {"at_high_pressure": {"log10_per_s": -10.7, "Arrhenius_energy_kJ_per_mol": 347, "log10_of_the_prefactor_per_s": 20.9}, "log10_of_the_share_of_10_Pa_of_this_reactant_that_this_step_alone_would_split_at_equilibrium": -8.2}}}, {"reaction": "SiH3OC(CF3)(CHC(CF3)(O)) → SiHOC(CF3)(CHC(CF3)(O)) + H2", "how": "H and H join and leave the same Si", "products_less_the_molecule": {"enthalpy_at_298_K_kJ_per_mol": {"ωB97M-V": 106.7, "PBE0-D3(BJ)": 114.3, "r²SCAN-D4": 116.1, "ωB97M(2)": 110.2, "CCSD(T)": 116.4}, "agreement": "They agree on its sign, and span 10 kJ/mol, or 9% of ωB97M-V's.", "the_same_in_plane_waves": {"rev-vdW-DF2": 91.2, "r²SCAN+rVV10": 115.6, "optB88-vdW": 94.2, "RPBE": 91.1}, "PBE0-D3(BJ)_entropy_at_298_K_and_1_bar_J_per_mol_K": 109}, "saddle": {"notes": "It's the lowest of 40 tries with the learned potential, refined in ωB97M-V. Only the potential's own saddle, which lies close by, was followed downhill to both sides. PBE0-D3(BJ) gave no saddle, so for this barrier the molecule's structure and vibrations are ωB97M-V's too.", "over_the_molecule": {"enthalpy_at_298_K_kJ_per_mol": {"ωB97M-V": 259.5, "PBE0-D3(BJ)": 243.2, "r²SCAN-D4": 237.0, "ωB97M(2)": 268.7, "CCSD(T)": 266.8}, "agreement": "They agree on its sign, and span 32 kJ/mol, or 12% of ωB97M-V's.", "the_same_in_plane_waves": {"rev-vdW-DF2": 221.6, "r²SCAN+rVV10": 236.8, "optB88-vdW": 230.1, "RPBE": 223.3}, "ωB97M-V_entropy_at_298_K_and_1_bar_J_per_mol_K": 0}, "in_ωB97M-V": {"imaginary_wavenumber_cm⁻¹": 1364, "breaking": [{"bond": "Si–H", "length_Å": 1.498, "PBE0_order": 0.75}, {"bond": "Si–H", "length_Å": 1.694, "PBE0_order": 0.73}], "forming": [{"bond": "H–H", "length_Å": 1.203, "PBE0_order": 0.18}], "atoms_Å": "O 0.000 0.000 0.000; C -1.034 0.650 -0.099; C -1.125 2.074 -0.013; H -2.077 2.565 -0.123; C -0.028 2.788 0.331; O 1.184 2.355 0.519; Si 1.965 1.040 -0.322; H 2.922 1.750 -1.230; H 2.627 0.166 0.641; H 3.398 1.925 -0.139; C -0.132 4.287 0.609; F -1.376 4.741 0.429; F 0.680 4.962 -0.210; F 0.230 4.548 1.867; C -2.360 -0.114 -0.295; F -3.184 0.135 0.733; F -2.169 -1.420 -0.381; F -2.962 0.309 -1.417"}}, "forward_rate_at_300_°C": {"log10_per_s_in_100_Pa_of_N2": {"ωB97M-V": -10.6, "PBE0-D3(BJ)": -9.1, "r²SCAN-D4": -8.5, "ωB97M(2)": -11.4, "CCSD(T)": -11.3}, "in_ωB97M-V": {"at_high_pressure": {"log10_per_s": -10.6, "Arrhenius_energy_kJ_per_mol": 264, "log10_of_the_prefactor_per_s": 13.5}, "log10_of_the_share_of_10_Pa_of_this_reactant_that_this_step_alone_would_split_at_equilibrium": -0.2}}}, {"reaction": "SiH3OC(CF3)(CHC(CF3)(O)) → Hhfac + SiH2", "how": "an elimination", "products_less_the_molecule": {"enthalpy_at_298_K_kJ_per_mol": {"ωB97M-V": 274.4, "PBE0-D3(BJ)": 275.8, "r²SCAN-D4": 287.1, "ωB97M(2)": 278.0, "CCSD(T)": 278.1}, "agreement": "They agree on its sign, and span 13 kJ/mol, or 5% of ωB97M-V's.", "the_same_in_plane_waves": {"rev-vdW-DF2": 261.9, "r²SCAN+rVV10": 290.5, "optB88-vdW": 270.2, "RPBE": 235.1}, "PBE0-D3(BJ)_entropy_at_298_K_and_1_bar_J_per_mol_K": 156}, "saddle": "The learned potential found a saddle, but neither PBE0-D3(BJ) nor ωB97M-V gave one from it that joins these. It has no rate."}], "these_channels_together": {"conditions": "10 Pa of the vapour in 100 Pa of N2. In ωB97M-V at 300 °C the fastest is SiH3OC(CF3)(CHC(CF3)(O)) → SiH2OC(CF3)(CHC(CF3)(O)) + H, which has only a ceiling. It's for single molecules, with no oligomer counted.", "fastest_of_them_at_300_°C": "the same in every method", "log10_of_the_ceiling_on_the_forward_rate_per_s": {"100 °C": {"ωB97M-V": -8.0, "PBE0-D3(BJ)": -5.6, "r²SCAN-D4": -5.8, "ωB97M(2)": -8.8, "CCSD(T)": -8.1}, "200 °C": {"ωB97M-V": -3.0, "PBE0-D3(BJ)": -1.1, "r²SCAN-D4": -1.2, "ωB97M(2)": -3.6, "CCSD(T)": -3.1}, "300 °C": {"ωB97M-V": 0.3, "PBE0-D3(BJ)": 1.8, "r²SCAN-D4": 1.7, "ωB97M(2)": -0.2, "CCSD(T)": 0.2}, "400 °C": {"ωB97M-V": 2.6, "PBE0-D3(BJ)": 3.9, "r²SCAN-D4": 3.8, "ωB97M(2)": 2.1, "CCSD(T)": 2.5}}, "spread_across_methods_in_powers_of_ten": {"100 °C": 3.2, "200 °C": 2.5, "300 °C": 2.1, "400 °C": 1.8}, "°C_at_which_the_ceiling_on_the_forward_rate_reaches_0.01_per_s": {"ωB97M-V": 225, "PBE0-D3(BJ)": 175, "r²SCAN-D4": 180, "ωB97M(2)": 245, "CCSD(T)": 230}, "°C_at_which_SiH3OC(CF3)(CHC(CF3)(O)) → SiH2OC(CF3)(CHC(CF3)(O)) + H_alone_would_split_1%_of_10_Pa_of_its_reactant_at_equilibrium": {"ωB97M-V": 395, "PBE0-D3(BJ)": 330, "r²SCAN-D4": 335, "ωB97M(2)": 420, "CCSD(T)": 400}}, "species": [{"species": "SiH3OC(CF3)(CHC(CF3)(O))", "spin_in_ωB97M-V": "singlet", "in_PBE0-D3(BJ)": {"bond_lengths_Å": {"C–O": [1.21, 1.31], "C–C": [1.35, 1.44, 1.52, 1.55], "C–H": [1.08], "Si–O": [1.7], "Si–H": [1.47, 1.48], "C–F": [1.32, 1.33, 1.34]}, "further_contact_that_closes_a_ring_Å": {"Si–O": 2.67}, "dipole_moment_D": 0.82, "highest_filled_level_eV": -8.46, "orbital_gap_eV": 5.5, "zero_point_energy_kJ_per_mol": 244.7, "entropy_at_298_K_J_per_mol_K": 498, "atoms_Å": "O 0.000 0.000 0.000; C -1.001 0.527 0.430; C -1.091 1.859 0.978; H -2.049 2.223 1.314; C -0.040 2.701 1.015; O 1.200 2.486 0.665; Si 2.268 1.174 0.779; H 2.493 0.552 -0.535; H 1.838 0.255 1.852; H 3.505 1.870 1.207; C -0.223 4.140 1.486; F -1.480 4.398 1.837; F 0.121 4.989 0.519; F 0.558 4.379 2.541; C -2.337 -0.251 0.385; F -2.832 -0.376 1.623; F -2.185 -1.455 -0.131; F -3.236 0.419 -0.346"}}, {"species": "CF3", "spin_in_ωB97M-V": "doublet", "in_PBE0-D3(BJ)": {"bond_lengths_Å": {"C–F": [1.31]}, "atoms_Å": "F 0.000 0.000 0.000; C -1.073 -0.667 -0.357; F -0.762 -1.827 -0.888; F -1.831 0.041 -1.162"}}, {"species": "SiH3OC(CF3)(CHCO)", "spin_in_ωB97M-V": "doublet", "in_PBE0-D3(BJ)": {"bond_lengths_Å": {"C–O": [1.16, 1.35], "C–C": [1.33, 1.41, 1.48], "C–H": [1.08], "Si–O": [1.67], "Si–H": [1.48], "C–F": [1.33, 1.35]}, "atoms_Å": "O 0.000 0.000 0.000; C -0.859 0.740 -0.221; C -1.865 1.581 -0.447; H -2.858 1.152 -0.422; C -1.681 2.954 -0.708; O -0.428 3.431 -0.826; Si 0.220 4.898 -0.364; H -0.227 5.233 1.008; H 1.679 4.667 -0.414; H -0.168 5.966 -1.313; C -2.798 3.803 -1.188; F -2.773 5.017 -0.598; F -3.984 3.247 -0.931; F -2.747 4.046 -2.513"}}, {"species": "H", "spin_in_ωB97M-V": "doublet"}, {"species": "SiH2OC(CF3)(CHC(CF3)(O))", "spin_in_ωB97M-V": "doublet", "in_PBE0-D3(BJ)": {"bond_lengths_Å": {"C–O": [1.35], "C–C": [1.38, 1.5], "C–H": [1.08], "Si–O": [1.66], "Si–H": [1.47, 1.48], "C–F": [1.33, 1.34]}, "further_contact_that_closes_a_ring_Å": {"Si–O": 1.66}, "atoms_Å": "O 0.000 0.000 0.000; C -1.131 -0.709 -0.199; C -2.207 -0.234 -0.919; H -3.076 -0.863 -1.030; C -2.217 1.021 -1.488; O -1.182 1.883 -1.403; Si 0.311 1.357 -0.903; H 0.923 2.381 -0.045; H 1.131 0.999 -2.076; C -3.374 1.580 -2.253; F -4.384 0.709 -2.306; F -3.028 1.883 -3.512; F -3.832 2.708 -1.696; C -1.094 -2.054 0.454; F -0.089 -2.802 -0.022; F -0.907 -1.952 1.776; F -2.231 -2.721 0.251"}}, {"species": "Hhfac", "spin_in_ωB97M-V": "singlet", "in_PBE0-D3(BJ)": {"bond_lengths_Å": {"C–O": [1.23, 1.3], "C–C": [1.36, 1.43, 1.52, 1.54], "C–H": [1.08], "O–H": [1.0], "C–F": [1.32, 1.33, 1.34]}, "atoms_Å": "O 0.000 0.000 0.000; C -0.768 -0.937 -0.176; C -0.779 -1.763 -1.345; H -1.477 -2.577 -1.451; C 0.122 -1.487 -2.321; O 1.000 -0.524 -2.273; H 0.859 -0.064 -1.399; C 0.206 -2.293 -3.605; F -0.700 -3.267 -3.624; F -0.003 -1.507 -4.659; F 1.413 -2.842 -3.729; C -1.802 -1.270 0.918; F -1.622 -2.523 1.349; F -3.039 -1.186 0.416; F -1.707 -0.451 1.948"}}, {"species": "SiH2", "spin_in_ωB97M-V": "singlet", "in_PBE0-D3(BJ)": {"bond_lengths_Å": {"Si–H": [1.52]}, "atoms_Å": "Si 0.000 0.000 0.000; H 1.512 0.040 -0.197; H -0.111 -1.256 -0.858"}}, {"species": "H2", "spin_in_ωB97M-V": "singlet", "in_PBE0-D3(BJ)": {"bond_lengths_Å": {"H–H": [0.74]}, "atoms_Å": "H 0.000 0.000 0.000; H -0.017 0.678 -0.309"}}, {"species": "SiHOC(CF3)(CHC(CF3)(O))", "spin_in_ωB97M-V": "singlet", "other_low_spins'_electronic_energies_over_it_kJ_per_mol": {"triplet": {"ωB97M-V": 25.8, "PBE0-D3(BJ)": -5.3, "r²SCAN-D4": -18.5, "ωB97M(2)": 26.7}}, "in_PBE0-D3(BJ)": {"bond_lengths_Å": {"C–O": [1.26], "C–C": [1.39, 1.53], "C–H": [1.08], "Si–O": [1.87], "Si–H": [1.53], "C–F": [1.33]}, "further_contact_that_closes_a_ring_Å": {"Si–O": 1.87}, "atoms_Å": "O 0.000 0.000 0.000; C -0.283 -0.866 0.870; C 0.099 -2.200 0.854; H -0.202 -2.860 1.650; C 1.050 -2.608 -0.070; O 1.480 -1.934 -1.043; Si 0.625 -0.414 -1.710; H -0.639 -1.248 -1.957; C 1.742 -3.968 0.093; F 1.683 -4.650 -1.043; F 1.173 -4.697 1.051; F 3.021 -3.782 0.412; C -1.056 -0.305 2.071; F -2.135 0.347 1.655; F -0.282 0.541 2.745; F -1.444 -1.271 2.900"}}], "relaxed_again_in_plane_waves": {"method": "From the same search, relaxed in rev-vdW-DF2 with the spin held, and with vibrations by finite differences. Its entropy is harmonic, at 1 bar, with softer modes raised to 50 cm⁻¹.", "species": [{"species": "SiH3OC(CF3)(CHC(CF3)(O))", "in_rev-vdW-DF2": {"spin": "singlet", "entropy_at_298_K_J_per_mol_K": 515, "wavenumbers_cm⁻¹_(imaginary_as_negative)": "17 29 54 72 83 105 127 202 222 240 289 294 298 328 365 414 487 503 531 543 634 663 673 694 705 718 752 791 826 888 932 940 972 1061 1070 1092 1120 1140 1152 1220 1284 1425 1582 1691 2178 2202 2241 3138"}}]}, "notes_on_the_results": {"doubts": ["The methods disagree on the spin of SiHOC(CF3)(CHC(CF3)(O)): the triplet is lower in PBE0-D3(BJ) and r²SCAN-D4. Every value is for the singlet."]}, "run_times": ["search over shapes, conformers and spins, with the learned potential OrbMol-v2, 8 runs (2 to 18 atoms): 11 to 272 s each on 4 vCPUs (AMD EPYC, Intel Xeon).", "rev-vdW-DF2 relaxations and vibrations in plane waves, in the DFT code (18 atoms): 1,960 s on 8 vCPUs (AMD EPYC).", "single points in four functionals in plane waves, in the DFT code, in which at least one calculation stopped for want of memory, 3 runs (18 atoms): 58 to 141 s each on 8 vCPUs (AMD EPYC).", "single points in four functionals in plane waves, in the DFT code, 3 runs (18 atoms): 103 to 174 s each on 16 vCPUs (AMD EPYC).", "PBE0-D3(BJ) relaxations and vibrations, in the DFT code, 5 runs (14 to 18 atoms): 121 to 449 s each on 8 vCPUs (AMD EPYC).", "single points in four functionals, with PBE0's charges and bond orders, in the DFT code, 8 runs (14 to 18 atoms): 60 to 225 s each on 8 vCPUs (AMD EPYC).", "survey of the ways to fall apart, with the learned potential OrbMol-v2 (18 atoms): 57 s on 4 vCPUs (AMD EPYC).", "CCSD(T) in a triple-zeta basis, and MP2 in a quadruple-zeta one, in the DFT code, 5 runs (16 to 18 atoms): 29 to 59 s each on one H200.", "PBE0-D3(BJ) relaxations and vibrations, in the DFT code, 4 runs (1 to 4 atoms): 3 to 24 s each on 4 vCPUs (AMD EPYC).", "single points in four functionals, with PBE0's charges and bond orders, in the DFT code, 4 runs (1 to 4 atoms): 4 to 15 s each on 4 vCPUs (AMD EPYC).", "CCSD(T) in a triple-zeta basis, and MP2 in a quadruple-zeta one, in the DFT code, 4 runs (1 to 4 atoms): 2 to 22 s each on 4 vCPUs (AMD EPYC).", "single points in four functionals in plane waves, in the DFT code, 10 runs (1 to 18 atoms): 40 to 301 s each on 8 vCPUs (AMD EPYC).", "CCSD(T) in a triple-zeta basis, and MP2 in a quadruple-zeta one, in the DFT code, in which at least one calculation stopped for want of memory (14 atoms): 132 s on 16 vCPUs (AMD EPYC).", "CCSD(T) in a triple-zeta basis, and MP2 in a quadruple-zeta one, in the DFT code (14 atoms): 853 s on 32 vCPUs (AMD EPYC).", "search for a saddle point, with the learned potential OrbMol-v2, 3 runs (18 atoms): 264 to 325 s each on 4 vCPUs (AMD EPYC).", "CCSD(T) in a triple-zeta basis, and MP2 in a quadruple-zeta one, in the DFT code (15 atoms): 604 s on 16 vCPUs (AMD EPYC).", "PBE0-D3(BJ) saddle search and vibrations, in the DFT code, 2 runs (18 atoms): 183 to 648 s each on 8 vCPUs (AMD EPYC).", "ωB97M-V saddle search, relaxations and vibrations, in the DFT code, 2 runs (18 atoms): 305 to 370 s each on 16 vCPUs (AMD EPYC)."]}